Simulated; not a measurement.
{"formula": "MgVO3", "space_group": "Cmcm", "property": "core-level binding energy in X-ray photoemission", "of": {"line": "Mg 2p3/2"}, "method": {"name": "r²SCAN+U (U = 1 eV on V) without the valence electrons' spin–orbit coupling, with a core electron taken out of one atom in a supercell of 80 atoms, and the valence electrons relaxed (ΔSCF)", "program": "dft", "known_error": "We have set no line with a U against a measurement. Without one, r²SCAN's own energies in crystals with a gap were usually too high, by up to 1.3 eV for a 1s line and 3.8 for others."}, "notes": ["The spins were started in the crystal's antiferromagnetic order.", "Counted from the valence band's top, an energy tells as much of that top as of the atom's charge, and a spectrum that is counted from the Fermi level would lie higher.", "The energies are the calculation's own, with no measured line to set their scale. In the supercell, the DFT code's search for a lower state of the electrons was off. Satellites, vibrations and surfaces are left out.", "The remaining notes are on the crystal's structure and ground state.", "r²SCAN+U can choose the wrong magnetic order, or give one to a crystal that really has none.", "A U can give moments to a compound with one d electron that really has none, as it does the metal SrVO₃, and VO₂, whose ions really pair."], "caution": "The crystal's structure or ground state is in some doubt; see the notes after the results.", "values": {"binding_energy_from_the_valence_band_top_eV": 50.59, "counted_from": "the valence band's top"}, "structure": {"cell": {"a": 5.258, "b": 10.104, "c": 5.229}, "sites": [["Mg", "4c", 0, 0.0743, 0.25], ["V", "4c", 0, 0.4294, 0.25], ["O", "4c", 0, 0.2663, 0.25], ["O", "8e", 0.2623, 0, 0]], "relaxed_in": "r²SCAN+U (U = 1 eV on V)", "starting_structure": "a measured one from the Crystallography Open Database"}, "ground_state": {"method": "r²SCAN+U", "program": "dft", "energy_above_hull_meV_per_atom": 0, "magnetic_order": "antiferromagnetic", "kind_of_order_is_decided_in_this_method": false}, "notes_on_the_results": {"notes": ["The same calculation in plain r²SCAN gives 51.17 eV.", "The hole leaves the supercell charged. The DFT code adds 0.60 eV for its periodic images, with the electrons' permittivity of 3.0 to 3.7 that it gives in PBEsol+U.", "The remaining notes are on the crystal's structure and ground state.", "The crystal's relaxation began in space group Cmc2_1 with 10 atoms in the primitive cell, and ended within 0.03 Å of the higher symmetry of space group Cmcm.", "The magnetic order is undecided, since the lowest states are too close to rank with confidence.", "The gap depends on the order: in r²SCAN+U and on the same k-points, another state, with a net moment of 1.0 μB per formula unit, has a gap that is 0.14 eV narrower."]}, "run_times": {"this_property": ["r²SCAN+U single point (20 atoms, 20 k-points, spin-polarised): 16 s on 4 vCPUs (AMD EPYC).", "PBEsol+U DFPT permittivity and Born charges with their ground state (20 atoms, 64 k-points, 64-point k-mesh for the field's response in a reduced basis, spin-polarised): 2.9 min on 16 vCPUs (AMD EPYC).", "pydefect, image-charge correction: 2 s on 4 vCPUs (AMD EPYC).", "r²SCAN+U ΔSCF core-level binding energy from a ground state and a core-hole run (80 atoms, 5 k-points, spin-polarised): 2.4 min on 16 vCPUs (AMD EPYC).", "r²SCAN single point (20 atoms, 20 k-points, spin-polarised): 33 s on 4 vCPUs (AMD EPYC).", "r²SCAN ΔSCF core-level binding energy from a ground state and a core-hole run (80 atoms, 5 k-points, spin-polarised): 2.2 min on 16 vCPUs (AMD EPYC).", "Together these used 2.1 vCPU-hours."]}}